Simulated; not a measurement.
{"step": "CH3CH(CH3)OH* → CH3C(CH3)OH* + H*", "covered_by": "I*, 6 in the cell, or 5.3 a nm²", "face": "Mo(110)", "about": "Part of a network of reactions for the thermal atomic layer deposition of Mo on itself. The slab was cut from the crystal at rev-vdW-DF2's lattice (a = 3.149 Å), and is 6.7 Å thick, with its lowest 50% of atoms held. In rev-vdW-DF2's tests of this slab with Cl, CO and an adatom, a finer k-mesh than the energies' moved an energy of adsorption by up to 0.03 eV (1.5%), a wider cell (where the site was the same) by 0.02 eV (0.8%), and more held layers by 0.02 eV (0.9%), where the percentages are of those energies' mean size. ", "method": "Plane-wave PAW DFT in our DFT code. rev-vdW-DF2 made the structures and vibrations, from starts that learned potentials proposed, and r²SCAN+rVV10, optB88-vdW and RPBE are single points on those structures. optB88-vdW is close kin to rev-vdW-DF2, so their agreement shows little. RPBE has no dispersion, so it binds large fragments too weakly, to the slab and to each other. A star marks what is adsorbed. Energies are electronic, with no zero-point energy unless they say so. PET-MAD ran with D3 dispersion. The slab is Mo64, with its lowest 32 atoms held, in a cell of 1.12 nm² by 25 Å, with a dipole correction. Its k-mesh is 2×2 shifted for structures and 3×3 for energies, which are extrapolated from a Gaussian smearing of 0.2 eV. Each energy had a search for lower electronic states. rev-vdW-DF2's also tested for a magnet, and the other methods have spin only where it found one. In a bond or a structure the slab's atoms are marked (s) and the layer's (l), and z is from the slab's highest atom under the layer alone. Atoms count as bonded within 1.22 times the sum of their covalent radii plus 0.1 Å, and hollows of different stacking aren't told apart. Wavenumbers are with the slab held still, so by the reduced mass the stretch of a bond to one of its atoms is too low, by up to about half where that atom is much the lighter. The layer is held still too, so the stretch of a heavy atom's bond to one of its light atoms can be several times too low. The layer's copies are spectators, and whatever the equation names is added to them. Every structure has that same count, which stay whole on the slab but are arranged anew, and its energy is taken against the layer alone, as its own search arranged it, which needn't be the lowest way. What is added can squeeze the spectators into the rest of a small cell, which can cost more than on a wide face at this coverage. Only a metal atom that is added, bare or in a complex, may bond to spectators, and not if one of its ligands is their like. Any other bond to one counts as another species, and so as another step. Whether such a layer would form, or last at a process's temperature, isn't tested here. Each reactant and product is at its lowest found, in a cell of its own with the whole layer.", "the_layer_alone_in_rev-vdW-DF2": {"copies_by_their_bonds": {"I to 3 Mo": 6}}, "search": "The learned potential PET-MAD began 18 scans and 40 guesses with the bonds half made, tried tops in 64 further arrangements of the spectators, and refined the lowest. DFT tried 3 of its lowest paths, and a lower one may exist. Moves between sites, of the spectators too, are taken to be faster than the step.", "known_errors": ["Against 15 barriers of small molecules on Ru, Rh, Ir and NiAl, derived from measurements (three are those of functionals that match molecular beams, one of them RPBE), the mean absolute error was 0.41 eV (46% of the mean size) in rev-vdW-DF2, 0.50 (55%) in r²SCAN+rVV10, 0.35 (39%) in optB88-vdW and 0.16 (18%) in RPBE. On average rev-vdW-DF2 put the 7 from the gas 0.56 eV (77%) too low, the 5 splittings on the surface 0.29 eV (31%) too low and the 3 recombinations 0.28 eV (22%) too high. In rev-vdW-DF2, 29 differences between them of over 0.2 eV (0.87 on average) were 58% off, and 86% had the right sign. So rev-vdW-DF2 missed our pass mark (0.2 eV and 25%, with differences under 50% off and 85% right in sign). RPBE met it. Trends between faces are barely tested. No measured case had a halogen, a precursor or a large ligand, or was on Mo or a silicide.", "That check is of clean faces. Among spectators only two values were checked, water's binding among O on Ru and CO's barrier to burning among O on Rh (with 0.44 of a layer, against the measured 0.5), and the mean absolute error was 0.18 eV (20% of the mean size) in rev-vdW-DF2, 0.33 (37%) in r²SCAN+rVV10, 0.18 (21%) in optB88-vdW and 0.27 (30%) in RPBE. These are too few for a pass.", "A lower arrangement may exist. A fragment that is no step's reactant has seldom had such a start.", "Of 161 random states and tops on covered faces, a search twice as long from another seed found one lower by over 0.1 eV for 29 (18%), by 1.12 eV at most, and only a higher one for 25. It found one for 1 of the 2 that had none.", "In 14 random cases with no spin in the narrower cells, VASP's r²SCAN+rVV10 gave the saddles' heights over their two ends within 0.008 eV of this program's on average (1.0% of their mean size), and 0.04 eV at worst."], "outcome": "The top is a saddle that was converged on DFT's forces, with a negative curvature along its mode. DFT relaxations from its two sides gave the structures before and after it. Those could stop at 0.05 eV/Å, so either may be a shelf and no true minimum.", "top_above_the_reactants_eV": {"covered": {"rev-vdW-DF2": 1.68, "r²SCAN+rVV10": 1.73, "optB88-vdW": 1.81, "RPBE": 2.12, "range": "0.44 eV, 24% of their mean size (0.13 eV without RPBE)"}, "clean": {"rev-vdW-DF2": 0.88, "r²SCAN+rVV10": 0.92, "optB88-vdW": 0.95, "RPBE": 1.1}}, "top_above_the_free_molecule_eV": {"covered": {"rev-vdW-DF2": 0.95, "r²SCAN+rVV10": 0.83, "optB88-vdW": 1.0, "RPBE": 2.55, "range": "1.72 eV, 129% of their mean size (0.17 eV without RPBE)", "signs": "agree"}, "clean": {"rev-vdW-DF2": -0.15, "r²SCAN+rVV10": -0.27, "optB88-vdW": -0.13, "RPBE": 0.97}}, "rise_of_the_top_from_the_clean_face_eV": {"rev-vdW-DF2": 1.1, "r²SCAN+rVV10": 1.11, "optB88-vdW": 1.13, "RPBE": 1.58, "range": "0.48 eV, 39% of their mean size (0.03 eV without RPBE)", "signs": "agree"}, "rates": {"about": "By transition-state theory, at kT/h over the highest in free energy of the top and the two sides, with no tunnelling, diffusion or count of equivalent paths. Where two fragments meet, a constant is per site, and is to be multiplied by both coverages. The adsorbate's atoms vibrate harmonically on a rigid slab, with imaginary modes and those under 50 cm⁻¹ raised to that, which understates the entropy of what is loosely bound. They leave out the layer's own vibrations and the entropy of its arrangements. The products apart have no energy here, so no rise to them is counted.", "°C": [200, 300, 400], "forward": {"rev-vdW-DF2_zero_point_change_to_the_top_eV": -0.21, "rev-vdW-DF2_prefactor_over_the_top_at_300_°C_per_s": "1.2e+12", "log10_rate_constant_per_s": {"rev-vdW-DF2": [-3.7, -0.9, 1.1], "r²SCAN+rVV10": [-4.2, -1.3, 0.7], "optB88-vdW": [-5.1, -2.1, 0.1], "RPBE": [-8.4, -4.8, -2.2], "range": [4.7, 3.9, 3.3], "range_without_RPBE": [1.4, 1.2, 1.0]}}, "from_the_gas": {"about": "Of an ideal gas that is trapped at every collision, and then either leaves or takes this step, on 15 sites a nm². It assumes a free way to where the path begins, which may be a ready hole in the layer, so the real chance may be orders of magnitude lower.", "collisions_per_site_and_s_at_10_Pa": [10000.0, 9500.0, 8700.0], "log10_chance_per_collision_if_the_way_in_is_free": {"rev-vdW-DF2": [-13.7, -12.1, -10.9], "r²SCAN+rVV10": [-12.4, -11.0, -10.0], "optB88-vdW": [-14.2, -12.5, -11.3], "RPBE": [-30.7, -26.1, -22.8], "range": [18.3, 15.1, 12.8], "range_without_RPBE": [1.8, 1.5, 1.3]}}}, "in_rev-vdW-DF2": {"apart": {"CH3CH(CH3)OH*": "O to 1 Mo", "H*": "H to 3 Mo"}, "along_the_path": {"before": {"eV_against_the_top_on_the_structures_mesh": -1.65, "parting_C5–H6_Å": 1.1, "bonded": "O to 1 Mo"}, "top": {"eV_against_the_top_on_the_structures_mesh": 0.0, "parting_C5–H6_Å": 1.79, "bonded": "C to 1 Mo; H to 2 Mo; O to 1 Mo"}, "after": {"eV_against_the_top_on_the_structures_mesh": -0.23, "parting_C5–H6_Å": 2.41, "bonded": "C to 1 Mo; H to 3 Mo; O to 2 Mo"}}, "at_the_top": {"bonds_to_the_slab_Å": {"C5–Mo(s)": [2.5], "H6–Mo(s)": [1.85, 2.06], "O11–Mo(s)": [2.26]}, "own_bonds_Å": {"C1–C5": 1.5, "C5–C7": 1.5, "C5–O11": 1.42}, "bader_charge_e": -0.38, "bader_charges_e": {"C1": 0.03, "C5": 0.34, "C7": 0.01, "O11": -1.12}, "work_function_eV": {"the_layer_alone": 4.17, "with_it": 3.75}, "wavenumbers_cm-1": "673i 95 135 158 169 203 257 265 303 378 399 425 458 583 784 914 948 960 1034 1107 1160 1281 1342 1355 1405 1414 1422 1438 1496 2893 2900 2998 3015 3042 3071 3103", "to_the_nearest_spectators_Å": ["H12–I(l) 2.31", "H3–I(l) 2.71", "H10–I(l) 2.76"], "structure_Å": "C1 0.00 0.00 3.50; H2 -0.64 0.75 3.99; H3 -0.63 -0.67 2.92; H4 0.50 -0.59 4.29; C5 1.07 0.67 2.69; H6 0.52 1.82 1.43; C7 1.86 1.66 3.48; H8 1.19 2.41 3.92; H9 2.37 1.14 4.31; H10 2.61 2.18 2.87; O11 1.91 -0.32 2.11; H12 2.88 -0.13 2.28; Mo(s) 1.21 0.63 0.19; Mo(s) 0.40 3.22 -0.07; I(l) 5.16 -0.42 2.30; I(l) -2.36 -2.68 2.31; I(l) 4.74 3.85 2.31"}}, "notes": ["In RPBE the reactant lies above the free molecule at this structure, so barriers and rates from that state mean little there."], "run_times": ["a search for a fragment's layers with the learned potential PET-MAD (74 atoms): 528 s on 16 vCPUs (AMD EPYC).", "anneals by molecular dynamics, and relaxations with a learned potential, and not DFT (70 atoms): 91 s on one shared H100.", "relaxations with a learned potential, and not DFT (70 atoms): 1 s on one shared H100.", "rev-vdW-DF2 relaxation of a slab in our DFT code, 5 runs (70 atoms): 46 to 75 s each on 16 vCPUs (AMD EPYC).", "rev-vdW-DF2 single point on a slab in our DFT code, with a search for lower electronic states, 4 runs (70 to 82 atoms): 30 to 807 s each on 16 vCPUs (AMD EPYC, Intel Xeon).", "a search for a fragment's poses with the learned potential PET-MAD (76 atoms): 435 s on 16 vCPUs (AMD EPYC).", "a search for a step's saddles with the learned potential PET-MAD, 2 runs (76 to 82 atoms): 716 to 1,099 s each on 16 vCPUs (AMD EPYC).", "a search for a fragment's poses among spectators with the learned potential PET-MAD (82 atoms): 242 s on 16 vCPUs (Intel Xeon).", "rev-vdW-DF2 search for a saddle and its ends in our DFT code, with the learned potential PET-MAD choosing the steps (82 atoms): 2,930 s on 16 vCPUs (Intel Xeon).", "r²SCAN+rVV10 single point on a slab in our DFT code, with a search for lower electronic states, 2 runs (70 to 82 atoms): 221 to 316 s each on 16 vCPUs (AMD EPYC, Intel Xeon).", "optB88-vdW single point on a slab in our DFT code, with a search for lower electronic states, 2 runs (70 to 82 atoms): 82 to 159 s each on 16 vCPUs (AMD EPYC, Intel Xeon).", "RPBE single point on a slab in our DFT code, with a search for lower electronic states, 2 runs (70 to 82 atoms): 58 to 66 s each on 16 vCPUs (AMD EPYC).", "rev-vdW-DF2 force constants of an adsorbate by finite differences in our DFT code, 2 runs (82 atoms): 640 to 876 s each on 16 vCPUs (AMD EPYC, Intel Xeon)."]}